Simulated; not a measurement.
{"formula": "K(NH3)2I", "space_group": "C2/c", "property": "spin–orbit splittings at the band edges", "method": {"name": "r²SCAN with spin–orbit coupling", "program": "dft", "known_error": "In our tests on 11 semiconductors with no atom heavier than tellurium, r²SCAN's split-off energies were typically 5% under the measured ones (in Carrier and Wei, arXiv:cond-mat/0403409), while its gaps are usually too narrow, and its spin splittings have had only one test against measurement (Sakano et al., arXiv:1205.3005)."}, "notes": ["The bands, and so the gap, were made self-consistent with spin–orbit coupling, with no atom moved.", "The crystal has an inversion, which with time reversal keeps every level twofold, so no band's spins are split.", "The remaining notes are on the crystal's structure and ground state.", "The gap in r²SCAN+rVV10 is typically 20 to 30% too narrow, by our tests.", "With spin–orbit coupling a gap in r²SCAN+rVV10 is usually too narrow, so it needn't be nearer the real one than the gap without."], "structure": {"cell": {"a": 6.578, "b": 14.407, "c": 6.897, "beta": 120.76}, "sites": [["K", "4e", 0, 0.0028, 0.25], ["N", "8f", 0.1832, 0.1445, 0.6005], ["H", "8f", 0.0719, 0.1986, 0.5737], ["H", "8f", 0.2306, 0.34, 0.4831], ["H", "8f", 0.1923, 0.3531, 0.232], ["I", "4e", 0, 0.6146, 0.25]], "relaxed_in": "r²SCAN+rVV10", "starting_structure": "a calculated one from the Alexandria database"}, "values": {"r²SCAN_gap_without_the_coupling_eV": 4.27, "r²SCAN_gap_with_the_coupling_eV": 4.06, "valence_top_at": "Γ", "conduction_bottom_at": "Γ", "valence_spin_splitting_meV": 0, "valence_spin_splitting_coefficient_α_eV_Å": 0, "conduction_spin_splitting_meV": 0, "conduction_spin_splitting_coefficient_α_eV_Å": 0}, "ground_state": {"method": "r²SCAN+rVV10", "program": "dft", "energy_above_hull_meV_per_atom": 6, "magnetic_order": "none"}, "notes_on_the_results": {"notes": ["Without the coupling, neither edge is a threefold level that lies clear of the other bands, so no split-off energy is given."]}, "run_times": {"this_property": ["r²SCAN single point (20 atoms, 40 k-points): 13 s on 4 vCPUs (Intel Xeon).", "r²SCAN single point (20 atoms, 160 k-points): 13 s on 16 vCPUs (Intel Xeon).", "r²SCAN single point with band energies (20 atoms, 40 k-points, bands at 96 k-points): 10 s on 16 vCPUs (Intel Xeon).", "r²SCAN single point with band energies (20 atoms, 40 k-points, bands at 5 k-points): 12 s on 4 vCPUs (Intel Xeon).", "r²SCAN+SOC single point with band energies (20 atoms, 40 k-points, with a search for the band edges over many further k-points): 17 s on 16 vCPUs (Intel Xeon).", "Together these used 12 vCPU-minutes."]}}